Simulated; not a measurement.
{"formula": "BeGeN2", "space_group": "I-42d", "property": "point defect", "of": {"defect": "Li on Be's site"}, "method": {"name": "DD-RSH-CAM supercell at one k-point, with the atoms held where r²SCAN left them after a search in PBEsol, and corrected for its size", "program": "VASP 6.6.1, with our DFT code for the band gap and the permittivities, and pydefect 0.10.1 for the correction", "known_error": "Four deep acceptors' levels were 0.4 to 1.2 eV deeper than measured."}, "notes": ["Charges from +3 to −1 were calculated, in a supercell of 96 atoms whose images lie 9.8 Å apart. There, at one mean-value k-point, away from Γ, VASP relaxed 15 defect structures with PBEsol, and then, with r²SCAN, the best at each charge that the defect held. A relaxation stops, often at its first step in the second functional, once it is predicted to gain under 4 meV more in the first or 8 meV in the second, and that gain is counted. One that runs out of steps may have up to 50 meV left. The size correction (after Kumagai and Oba) uses a static permittivity of 8.9 to 9.5 by axis.", "VASP then ran DD-RSH-CAM on four of the defect's structures and on the perfect cell, with the atoms held. Those are the states that were stable in r²SCAN or might become so, and the hybrid hasn't tested any other charge. The valence-band top is the perfect cell's highest level, moved by r²SCAN's step from its k-point to the true top, and the gap of 5.1 eV is DD-RSH-CAM's by our DFT code. DD-RSH-CAM's share of exact exchange falls from 100% at short range to 20% at long range, which is the inverse of the crystal's electronic permittivity, and is half way between at 0.3 Å.", "Only the nearest neighbours are listed, so longer bonds may be left out.", "The remaining notes are on the crystal's structure and ground state.", "The gap in r²SCAN is typically 20 to 30% too narrow, by our tests."], "caution": "Some of these results are doubtful; see the notes after them.", "values": {"host_band_gap_eV": 5.13, "stable_charges": [0, -1], "further_charges_may_be_stable": true, "transition_levels": [{"charges": "0/-1", "above_valence_band_eV": 1.04, "below_conduction_band_eV": 4.09}]}, "structure": {"cell": {"a": 4.177, "c": 8.429}, "sites": [["Be", "4a", 0, 0, 0], ["Ge", "4b", 0, 0, 0.5], ["N", "8d", 0.2321, 0.25, 0.125]], "relaxed_in": "r²SCAN", "starting_structure": "a calculated one from the Alexandria database"}, "ground_state": {"method": "r²SCAN", "program": "our DFT code", "energy_above_hull_meV_per_atom": 0, "magnetic_order": "none"}, "notes_on_the_results": {"notes": ["As the Fermi level rises through the gap, the defect's charge goes from 0 to −1. (0/−1) lies 1.04 eV above the valence-band top and 4.09 eV below the conduction-band bottom. No positive state was found to be stable in the gap (but no starting structure put a second hole into the first one's distortion).", "Counting from the valence-band top, the study from r²SCAN's energies, in HSE06's gap of 4.5 eV, has (0/−1) at 0.81 eV. That puts (0/−1) 3.65 eV below HSE06's conduction-band bottom. That study's energy at a charge of 0 isn't plain r²SCAN's, whose self-interaction tends to spread a carrier. The trapped hole's energy is taken from its orbital, as calculated in the same structure without that carrier.", "At a charge of −1, it has 4 N at 1.92 Å, where Be had 4 N at 1.77 Å. At a charge of 0, with one unpaired electron and 61% of the atoms' spin on one N, it has 4 N at 1.88 to 2.09 Å, where Be had 4 N at 1.77 Å.", "With self-interaction taken out, the study in r²SCAN traps a hole 0.81 eV from the valence-band top, at a charge of 0. Methods can differ by half an eV or more on such a carrier, even on one structure.", "Another form of this crystal is 3 meV per atom lower, so this one may be unstable to a distortion that this supercell can't hold."]}, "run_times": {"this_property": ["Our DFT code, r²SCAN DFPT permittivity and Born charges with their ground state (8 atoms, 128 k-points, further k-points of its own for the field's response): 12 s on 4 vCPUs (AMD EPYC).", "Our DFT code, RPA@r²SCAN dielectric matrix at one q-point with its ground state (8 atoms, 9 k-points, 660 empty bands, 150 eV screening cutoff): 9 s on 4 vCPUs (AMD EPYC).", "Our DFT code, DD-RSH-CAM single point (8 atoms, 75 k-points): 11 s on 16 vCPUs (AMD EPYC).", "Our DFT code, DD-RSH-CAM's screened stand-in single point with band energies (8 atoms, 75 k-points, bands at 1 k-point): 17 s on 16 vCPUs (AMD EPYC).", "Our DFT code, r²SCAN single point (8 atoms, 128 k-points): 6 s on 4 vCPUs (AMD EPYC).", "Our DFT code, HSE06 single point with band energies (8 atoms, 75 k-points, bands at 1 k-point): 10 s on 16 vCPUs (AMD EPYC).", "Our DFT code, r²SCAN single point with band energies (8 atoms, 245 k-points, bands at 4 k-points): 4 s on 4 vCPUs (AMD EPYC).", "Our DFT code, r²SCAN DFPT Γ-point phonons, permittivity and Born charges with their ground state (8 atoms, 128 k-points, further k-points of its own for the field's response): 21 s on 4 vCPUs (AMD EPYC).", "pydefect, finite-size charge corrections, 23 runs: 2 to 6 s each on 4 vCPUs (AMD EPYC), summing to 59 s.", "Its runs, timed or not, include those on the perfect crystal, and the semilocal search for the defect's structures."]}}